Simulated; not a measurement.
{"formula": "K6Be4O(CO3)6", "space_group": "R-3", "property": "orbital make-up of the electronic states", "method": {"name": "r²SCAN, with Löwdin's projections of the states", "program": "our DFT code", "known_error": "In our tests on 61 crystals, our DFT code and VASP agreed within 0.05 eV on a centre and 1 point on a share nine times in ten, but another choice of orbitals often changes a share by 10 to 60% of itself, and typically moves a centre by 0.1 eV, or by 0.3 for an early metal's d and 0.7 for a metal's p."}, "notes": ["Our DFT code projects the states on free atoms' orbitals, made orthogonal by Löwdin's method, and our own script averages over energy, so counts and shares are approximate.", "A shell's centre is the mean energy of the middle 80% of its filled states, over all its element's atoms, and its marks are the means around their 10% and 90% points. Its count includes its share of the bonds, so a formally empty shell has one too.", "What a shell has below the lowest energy that is counted, as in the 2s bands of N, O and F, is left out, so its count can be short.", "Energies are from the valence-band top, and states are counted down to −12 eV, or −17 for K 3p. A shell may have gaps between its marks, so its centre is a mean and needn't be a level. Weight in a distant band can pull a mark far out, and the centre too.", "The shares of the highest filled and the lowest empty state are means over any states that are degenerate with them. Those within 0.3 eV can differ, since a flatter band nearby can outweigh that state.", "The remaining notes are on the crystal's structure and ground state.", "The gap in r²SCAN is typically 20 to 30% too narrow, by our tests."], "caution": "Some of these results are doubtful; see the notes after them.", "structure": {"cell": {"a": 14.208, "c": 16.963}, "sites": [["K", "18f", 0.0302, 0.4563, 0.1074], ["K", "18f", 0.0468, 0.4483, 0.6286], ["Be", "6c", 0, 0, 0.1561], ["Be", "18f", 0.0316, 0.1209, 0.2859], ["C", "18f", 0.0191, 0.8289, 0.8509], ["C", "18f", 0.0512, 0.2018, 0.6368], ["O", "6c", 0, 0, 0.2547], ["O", "18f", 0.0281, 0.1994, 0.2177], ["O", "18f", 0.0372, 0.7643, 0.8901], ["O", "18f", 0.0395, 0.8477, 0.3241], ["O", "18f", 0.0482, 0.9253, 0.8778], ["O", "18f", 0.0471, 0.8804, 0.6435], ["O", "18f", 0.0509, 0.4579, 0.2609]], "relaxed_in": "r²SCAN", "starting_structure": "a measured one from the Crystallography Open Database"}, "values": {"filled_shells": {"K 3p": {"electrons_per_atom": 6.0, "centre_eV": -11.34, "lower_mark_eV": -11.5, "upper_mark_eV": -11.2}, "C 2p": {"electrons_per_atom": 1.4, "centre_eV": -5.55, "lower_mark_eV": -7.0, "upper_mark_eV": -4.9}, "O 2p": {"electrons_per_atom": 4.8, "centre_eV": -2.79, "lower_mark_eV": -7.0, "upper_mark_eV": -0.4}}, "shares_within_0.3_eV_of_the_valence_band_top_percent": {"O 2p": 96, "the rest": 3}, "shares_within_0.3_eV_of_the_conduction_band_bottom_percent": {"C 2p": 2, "O 2p": 2, "the rest": 96}, "shares_of_the_highest_filled_state_percent": {"O 2p": 96, "the rest": 3}, "shares_of_the_lowest_empty_state_percent": {"C 2p": 1, "O 2p": 1, "the rest": 98}}, "ground_state": {"method": "r²SCAN", "program": "our DFT code", "energy_above_hull_meV_per_atom": 0, "magnetic_order": "none"}, "notes_on_the_results": {"notes": ["The highest energy at which K 3p holds most of the states is −11.17 eV, and the next band begins 2.25 eV above that.", "The rest of the states lies in shells that aren't named, such as most elements' outer s, or in no orbital, as between the atoms. At the conduction-band bottom it is so large that the named shells are a poor description. Most metals' empty p shells aren't projected on, so their neighbours' counts and shares take in part of that weight."]}, "run_times": {"this_property": ["Our DFT code, r²SCAN single point with density of states (70 atoms, 3×3×3 k-mesh, 6×6×6 k-mesh for the density of states): 2.2 min on 16 vCPUs (AMD EPYC)."]}}